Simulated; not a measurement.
{"material": "amorphous Al₀.₉Ta₀.₁O₁.₆ on 4H-SiC", "family": "amorphous insulators on GaN and silicon carbide", "design": {"channel": "4H-SiC", "host": "Al", "guest": "Ta", "share": 0.1, "nitrogen": 0}, "what": "one periodic stack of amorphous Al₀.₉Ta₀.₁O₁.₆ and 4H-SiC(0001), with two interfaces", "formula": "Al38Ta4C120H24O79Si120", "method": "Quenched from the melt with the learned potential PET-MAD, and partly relaxed in r²SCAN with the channel's inner planes held. The barriers use this stack's line-up, HSE06 edges for the channel, and dielectric-dependent PBE0 edges for the vibrating glass. The channel is two mirrored halves, whose backs are capped with hydrogen and face each other across a gap.", "check_against_measurements": {"summary": "Barriers for holes were compared with 18 photoemission values from three groups, mostly of simple oxides on GaN. A change of insulator within one group's values was 0.63 eV off, against 1.03 eV for predicting no change, but among the metal oxides alone it was hardly better than predicting no change. Barriers for electrons failed the same check (1.6 eV off, no better than no change), and oxynitrides, the interface's own dipole and the other properties are unchecked.", "properties": {"barrier for holes": {"bar": "missed, with an error in a change of 0.63 eV, where 0.5 was allowed and predicting no change gives 1.03", "least_change_taken_as_resolved": "0.65 eV"}}, "failed": {"barrier for electrons": "an error in a change of 1.63 eV, against a bar of 0.50 and 1.60 for predicting no change"}}, "known_limit": "Against 12 measured cases on GaN and SiC, ten of this method's conduction edges were within about 0.8 eV, as often high as low. MgO's was about 3 eV too low, and that of an oxide of Al and Ti 1.5 eV too high. So a change in the barrier for electrons between insulators was no better than predicting none.", "caveats": ["By our own rule, a cell is partly crystallised if its cations' strongest Bragg peak is over half a perfect crystal's. Glassy ones have 0.15 to 0.4 of it, and some lie between.", "The hybrid's gaps of these glasses can miss those of real films by about 2 eV either way. Silica's is 9.9 eV against a measured 8.9 (Afanas'ev and Stesmans, 2000), and MgO's barriers on GaN are 2.3 eV for holes and 0.1 for electrons, against a measured 1.2 and 2.8 (Supardan and colleagues, 2019)."], "against_photoemission": "This very pair wasn't compared. In the check's Al₂O₃ on 4H-SiC, the insulator's conduction edge over the channel's valence edge is 0.82 eV below one group's measured value, and the barrier for holes is 0.71 eV above one group's measured value. This design may miss by another amount.", "quench_ps": 13.8, "partly_crystallised": false, "strongest_bragg_peak_of_the_cations": 0.246, "barriers_ev": {"electrons": 1.158, "holes": 2.861}, "r2scan_gap_at_one_k_point_ev": 2.522, "largest_force_left_ev_angstrom": 0.122, "structure_from_learned_potential": {"lattice_angstrom": [[9.228, 5.328, 0.0], [-9.228, 5.328, 0.0], [0.0, 0.0, 44.58]], "sites_fractional": [["Si", 0.0071, 0.5069, 0.6155], ["Si", 0.1708, 0.8333, 0.6169], ["Si", 0.9997, 0.9967, 0.615], ["Si", 0.1652, 0.3325, 0.6128], ["Si", 0.3343, 0.6708, 0.6127], ["Si", 0.3362, 0.172, 0.6145], ["Si", 0.4967, 0.5011, 0.6158], ["Si", 0.6605, 0.8348, 0.6168], ["Si", 0.503, 0.0071, 0.6146], ["Si", 0.6657, 0.3388, 0.6136], ["Si", 0.8375, 0.6717, 0.6173], ["Si", 0.8392, 0.1776, 0.6171], ["C", 0.1685, 0.6705, 0.6], ["C", 0.3338, 0.0036, 0.6017], ["C", 0.1657, 0.1655, 0.6007], ["C", 0.3321, 0.5012, 0.6003], ["C", 0.5, 0.8379, 0.5999], ["C", 0.498, 0.3371, 0.5997], ["C", 0.6669, 0.669, 0.6029], ["C", 0.8334, 0.0029, 0.6033], ["C", 0.671, 0.1723, 0.601], ["C", 0.8377, 0.5051, 0.6021], ["C", 0.0037, 0.8346, 0.6014], ["C", 0.0026, 0.3386, 0.6003], ["Si", 0.1666, 0.6673, 0.558], ["Si", 0.333, 0.0003, 0.5588], ["Si", 0.1663, 0.1659, 0.5581], ["Si", 0.3332, 0.5001, 0.558], ["Si", 0.5003, 0.8343, 0.5581], ["Si", 0.4994, 0.334, 0.558], ["Si", 0.6668, 0.6671, 0.5594], ["Si", 0.833, 0.0004, 0.5594], ["Si", 0.6678, 0.1676, 0.5586], ["Si", 0.8345, 0.5013, 0.559], ["Si", 0.0007, 0.8333, 0.5588], ["Si", 0.0, 0.3343, 0.5582], ["C", 0.1667, 0.5, 0.5442], ["C", 0.3333, 0.8333, 0.5442], ["C", 0.1667, 1.0, 0.5442], ["C", 0.3333, 0.3333, 0.5442], ["C", 0.5, 0.6667, 0.5442], ["C", 0.5, 0.1667, 0.5442], ["C", 0.6667, 0.5, 0.5442], ["C", 0.8333, 0.8333, 0.5442], ["C", 0.6667, 1.0, 0.5442], ["C", 0.8333, 0.3333, 0.5442], ["C", 0.0, 0.6667, 0.5442], ["C", 0.0, 0.1667, 0.5442], ["Si", 0.1667, 0.5, 0.5018], ["Si", 0.3333, 0.8333, 0.5018], ["Si", 0.1667, 1.0, 0.5018], ["Si", 0.3333, 0.3333, 0.5018], ["Si", 0.5, 0.6667, 0.5018], ["Si", 0.5, 0.1667, 0.5018], ["Si", 0.6667, 0.5, 0.5018], ["Si", 0.8333, 0.8333, 0.5018], ["Si", 0.6667, 1.0, 0.5018], ["Si", 0.8333, 0.3333, 0.5018], ["Si", 0.0, 0.6667, 0.5018], ["Si", 0.0, 0.1667, 0.5018], ["C", 0.1667, 0.6667, 0.4876], ["C", 0.3333, 0.0, 0.4876], ["C", 0.1667, 0.1667, 0.4876], ["C", 0.3333, 0.5, 0.4876], ["C", 0.5, 0.8333, 0.4876], ["C", 0.5, 0.3333, 0.4876], ["C", 0.6667, 0.6667, 0.4876], ["C", 0.8333, 0.0, 0.4876], ["C", 0.6667, 0.1667, 0.4876], ["C", 0.8333, 0.5, 0.4876], ["C", 0.0, 0.8333, 0.4876], ["C", 0.0, 0.3333, 0.4876], ["Si", 0.1667, 0.6667, 0.4453], ["Si", 0.3333, 0.0, 0.4453], ["Si", 0.1667, 0.1667, 0.4453], ["Si", 0.3333, 0.5, 0.4453], ["Si", 0.5, 0.8333, 0.4453], ["Si", 0.5, 0.3333, 0.4453], ["Si", 0.6667, 0.6667, 0.4453], ["Si", 0.8333, 0.0, 0.4453], ["Si", 0.6667, 0.1667, 0.4453], ["Si", 0.8333, 0.5, 0.4453], ["Si", 0.0, 0.8333, 0.4453], ["Si", 0.0, 0.3333, 0.4453], ["C", 1.0, 0.5, 0.4313], ["C", 0.1667, 0.8333, 0.4313], ["C", 0.0, 0.0, 0.4313], ["C", 0.1667, 0.3333, 0.4313], ["C", 0.3333, 0.6667, 0.4313], ["C", 0.3333, 0.1667, 0.4313], ["C", 0.5, 0.5, 0.4313], ["C", 0.6667, 0.8333, 0.4313], ["C", 0.5, 1.0, 0.4313], ["C", 0.6667, 0.3333, 0.4313], ["C", 0.8333, 0.6667, 0.4313], ["C", 0.8333, 0.1667, 0.4313], ["Si", 1.0, 0.5, 0.3888], ["Si", 0.1667, 0.8333, 0.3888], ["Si", 0.0, 0.0, 0.3888], ["Si", 0.1667, 0.3333, 0.3888], ["Si", 0.3333, 0.6667, 0.3888], ["Si", 0.3333, 0.1667, 0.3888], ["Si", 0.5, 0.5, 0.3888], ["Si", 0.6667, 0.8333, 0.3888], ["Si", 0.5, 1.0, 0.3888], ["Si", 0.6667, 0.3333, 0.3888], ["Si", 0.8333, 0.6667, 0.3888], ["Si", 0.8333, 0.1667, 0.3888], ["C", 0.1667, 0.6667, 0.3747], ["C", 0.3333, 0.0, 0.3747], ["C", 0.1667, 0.1667, 0.3747], ["C", 0.3333, 0.5, 0.3747], ["C", 0.5, 0.8333, 0.3747], ["C", 0.5, 0.3333, 0.3747], ["C", 0.6667, 0.6667, 0.3747], ["C", 0.8333, 0.0, 0.3747], ["C", 0.6667, 0.1667, 0.3747], ["C", 0.8333, 0.5, 0.3747], ["C", 0.0, 0.8333, 0.3747], ["C", 0.0, 0.3333, 0.3747], ["H", 0.1667, 0.6667, 0.3507], ["H", 0.3333, 0.0, 0.3507], ["H", 0.1667, 0.1667, 0.3507], ["H", 0.3333, 0.5, 0.3507], ["H", 0.5, 0.8333, 0.3507], ["H", 0.5, 0.3333, 0.3507], ["H", 0.6667, 0.6667, 0.3507], ["H", 0.8333, 0.0, 0.3507], ["H", 0.6667, 0.1667, 0.3507], ["H", 0.8333, 0.5, 0.3507], ["H", 0.0, 0.8333, 0.3507], ["H", 0.0, 0.3333, 0.3507], ["Si", 0.0003, 0.5055, 0.9986], ["Si", 0.1723, 0.8335, 0.9977], ["Si", 0.007, 0.0058, 0.9994], ["Si", 0.1708, 0.3371, 0.9994], ["Si", 0.336, 0.6716, 0.0009], ["Si", 0.3374, 0.1701, 0.0002], ["Si", 0.4981, 0.5049, 0.0016], ["Si", 0.6723, 0.8399, 0.002], ["Si", 0.5035, 0.0085, 0.9992], ["Si", 0.6701, 0.3373, 0.0019], ["Si", 0.8278, 0.6686, 0.9999], ["Si", 0.8327, 0.1627, 0.9986], ["C", 0.1673, 0.668, 0.0138], ["C", 0.3334, 0.0009, 0.0137], ["C", 0.1712, 0.1715, 0.0141], ["C", 0.3323, 0.5029, 0.0147], ["C", 0.5034, 0.8399, 0.0136], ["C", 0.5028, 0.3383, 0.0144], ["C", 0.6659, 0.6696, 0.0151], ["C", 0.8394, 0.003, 0.015], ["C", 0.6703, 0.1707, 0.0144], ["C", 0.8349, 0.5052, 0.0141], ["C", 0.0018, 0.8335, 0.0115], ["C", 0.0007, 0.3358, 0.0116], ["Si", 0.1665, 0.6669, 0.0562], ["Si", 0.3329, 0.9996, 0.0561], ["Si", 0.1673, 0.1675, 0.0564], ["Si", 0.3326, 0.5001, 0.0569], ["Si", 0.5005, 0.835, 0.0563], ["Si", 0.5002, 0.3339, 0.0568], ["Si", 0.6668, 0.6671, 0.0571], ["Si", 0.8347, 0.0009, 0.0567], ["Si", 0.6673, 0.167, 0.0565], ["Si", 0.8339, 0.5011, 0.0566], ["Si", 0.0006, 0.8333, 0.0555], ["Si", 0.0, 0.3337, 0.0555], ["C", 0.1667, 0.5, 0.0705], ["C", 0.3333, 0.8333, 0.0705], ["C", 0.1667, 1.0, 0.0705], ["C", 0.3333, 0.3333, 0.0705], ["C", 0.5, 0.6667, 0.0705], ["C", 0.5, 0.1667, 0.0705], ["C", 0.6667, 0.5, 0.0705], ["C", 0.8333, 0.8333, 0.0705], ["C", 0.6667, 1.0, 0.0705], ["C", 0.8333, 0.3333, 0.0705], ["C", 0.0, 0.6667, 0.0705], ["C", 0.0, 0.1667, 0.0705], ["Si", 0.1667, 0.5, 0.113], ["Si", 0.3333, 0.8333, 0.113], ["Si", 0.1667, 1.0, 0.113], ["Si", 0.3333, 0.3333, 0.113], ["Si", 0.5, 0.6667, 0.113], ["Si", 0.5, 0.1667, 0.113], ["Si", 0.6667, 0.5, 0.113], ["Si", 0.8333, 0.8333, 0.113], ["Si", 0.6667, 1.0, 0.113], ["Si", 0.8333, 0.3333, 0.113], ["Si", 0.0, 0.6667, 0.113], ["Si", 0.0, 0.1667, 0.113], ["C", 0.1667, 0.6667, 0.1271], ["C", 0.3333, 0.0, 0.1271], ["C", 0.1667, 0.1667, 0.1271], ["C", 0.3333, 0.5, 0.1271], ["C", 0.5, 0.8333, 0.1271], ["C", 0.5, 0.3333, 0.1271], ["C", 0.6667, 0.6667, 0.1271], ["C", 0.8333, 0.0, 0.1271], ["C", 0.6667, 0.1667, 0.1271], ["C", 0.8333, 0.5, 0.1271], ["C", 0.0, 0.8333, 0.1271], ["C", 0.0, 0.3333, 0.1271], ["Si", 0.1667, 0.6667, 0.1694], ["Si", 0.3333, 0.0, 0.1694], ["Si", 0.1667, 0.1667, 0.1694], ["Si", 0.3333, 0.5, 0.1694], ["Si", 0.5, 0.8333, 0.1694], ["Si", 0.5, 0.3333, 0.1694], ["Si", 0.6667, 0.6667, 0.1694], ["Si", 0.8333, 0.0, 0.1694], ["Si", 0.6667, 0.1667, 0.1694], ["Si", 0.8333, 0.5, 0.1694], ["Si", 0.0, 0.8333, 0.1694], ["Si", 0.0, 0.3333, 0.1694], ["C", 1.0, 0.5, 0.1834], ["C", 0.1667, 0.8333, 0.1834], ["C", 0.0, 0.0, 0.1834], ["C", 0.1667, 0.3333, 0.1834], ["C", 0.3333, 0.6667, 0.1834], ["C", 0.3333, 0.1667, 0.1834], ["C", 0.5, 0.5, 0.1834], ["C", 0.6667, 0.8333, 0.1834], ["C", 0.5, 1.0, 0.1834], ["C", 0.6667, 0.3333, 0.1834], ["C", 0.8333, 0.6667, 0.1834], ["C", 0.8333, 0.1667, 0.1834], ["Si", 1.0, 0.5, 0.2259], ["Si", 0.1667, 0.8333, 0.2259], ["Si", 0.0, 0.0, 0.2259], ["Si", 0.1667, 0.3333, 0.2259], ["Si", 0.3333, 0.6667, 0.2259], ["Si", 0.3333, 0.1667, 0.2259], ["Si", 0.5, 0.5, 0.2259], ["Si", 0.6667, 0.8333, 0.2259], ["Si", 0.5, 1.0, 0.2259], ["Si", 0.6667, 0.3333, 0.2259], ["Si", 0.8333, 0.6667, 0.2259], ["Si", 0.8333, 0.1667, 0.2259], ["C", 0.1667, 0.6667, 0.2401], ["C", 0.3333, 0.0, 0.2401], ["C", 0.1667, 0.1667, 0.2401], ["C", 0.3333, 0.5, 0.2401], ["C", 0.5, 0.8333, 0.2401], ["C", 0.5, 0.3333, 0.2401], ["C", 0.6667, 0.6667, 0.2401], ["C", 0.8333, 0.0, 0.2401], ["C", 0.6667, 0.1667, 0.2401], ["C", 0.8333, 0.5, 0.2401], ["C", 0.0, 0.8333, 0.2401], ["C", 0.0, 0.3333, 0.2401], ["H", 0.1667, 0.6667, 0.2641], ["H", 0.3333, 0.0, 0.2641], ["H", 0.1667, 0.1667, 0.2641], ["H", 0.3333, 0.5, 0.2641], ["H", 0.5, 0.8333, 0.2641], ["H", 0.5, 0.3333, 0.2641], ["H", 0.6667, 0.6667, 0.2641], ["H", 0.8333, 0.0, 0.2641], ["H", 0.6667, 0.1667, 0.2641], ["H", 0.8333, 0.5, 0.2641], ["H", 0.0, 0.8333, 0.2641], ["H", 0.0, 0.3333, 0.2641], ["O", 0.1768, 0.8144, 0.6532], ["Al", 0.0283, 0.3602, 0.6708], ["O", 0.5227, 0.545, 0.9129], ["O", 0.9756, 0.7122, 0.8528], ["O", 0.2171, 0.4991, 0.6915], ["O", 0.805, 0.521, 0.9082], ["O", 0.9876, 0.3931, 0.8968], ["O", 0.6406, 0.3478, 0.6487], ["O", 0.3681, 0.1347, 0.7082], ["O", 0.7022, 0.0784, 0.9087], ["O", 0.7088, 0.015, 0.7006], ["O", 0.4035, 0.8726, 0.9101], ["O", 0.1866, 0.1393, 0.7582], ["Al", 0.3475, 0.451, 0.9338], ["O", 0.5579, 0.0939, 0.8563], ["Al", 0.1548, 0.7481, 0.8574], ["O", 0.8936, 0.9403, 0.8563], ["O", 0.509, 0.0187, 0.6509], ["Al", 0.934, 0.8309, 0.6797], ["O", 0.15, 0.3081, 0.6507], ["O", 0.1883, 0.3366, 0.9619], ["Al", 0.8244, 0.5054, 0.9462], ["O", 0.373, 0.5586, 0.8641], ["O", 0.5881, 0.4378, 0.7062], ["Al", 0.63, 0.7608, 0.7856], ["Al", 0.4643, 0.7983, 0.8276], ["Al", 0.3957, 0.5756, 0.6744], ["Ta", 0.7575, 0.0962, 0.7824], ["O", 0.8576, 0.6924, 0.6532], ["O", 0.5483, 0.8284, 0.8636], ["O", 0.674, 0.6647, 0.7578], ["Al", 0.1762, 0.4746, 0.8781], ["Al", 0.2091, 0.0387, 0.786], ["O", 0.6864, 0.8116, 0.9131], ["Al", 0.7354, 0.2362, 0.8448], ["O", 0.6289, 0.92, 0.8056], ["O", 0.968, 0.3249, 0.7095], ["Al", 0.0652, 0.7534, 0.7381], ["O", 0.6105, 0.8591, 0.7509], ["Al", 0.1649, 0.1628, 0.6678], ["O", 0.3591, 0.1817, 0.964], ["Al", 0.6449, 0.6758, 0.9422], ["O", 0.8203, 0.1318, 0.9632], ["Al", 0.5539, 0.9719, 0.8854], ["O", 0.7911, 0.6445, 0.962], ["O", 0.6438, 0.4409, 0.7948], ["Al", 0.3176, 0.491, 0.7758], ["Al", 0.1393, 0.4967, 0.7277], ["O", 0.4253, 0.4262, 0.7566], ["Al", 0.7801, 0.196, 0.7133], ["O", 0.1107, 0.0408, 0.8174], ["Al", 0.389, 0.0541, 0.839], ["O", 0.3362, 0.6761, 0.9644], ["O", 0.073, 0.8723, 0.7078], ["Al", 0.3638, 0.2096, 0.891], ["O", 0.1901, 0.8204, 0.9609], ["O", 0.1568, 0.2982, 0.8585], ["O", 0.889, 0.0633, 0.7483], ["O", 0.7223, 0.1805, 0.7504], ["Al", 0.513, 0.1878, 0.9468], ["O", 0.8672, 0.2126, 0.6529], ["O", 0.1108, 0.5644, 0.8542], ["O", 0.8595, 0.1794, 0.8569], ["Al", 0.7747, 0.61, 0.7815], ["Al", 0.202, 0.0413, 0.7253], ["O", 0.9399, 0.1535, 0.8022], ["Al", 0.4454, 0.7524, 0.7294], ["O", 0.4694, 0.495, 0.6522], ["O", 0.6855, 0.8368, 0.9653], ["O", 0.6324, 0.8346, 0.6528], ["O", 0.259, 0.5467, 0.9158], ["O", 0.6563, 0.228, 0.697], ["Al", 0.8825, 0.2047, 0.896], ["O", 0.4624, 0.3503, 0.8639], ["O", 0.0383, 0.5149, 0.6526], ["Al", 0.5648, 0.9277, 0.6746], ["O", 0.6744, 0.3438, 0.9638], ["Al", 0.462, 0.3389, 0.7889], ["O", 0.3328, 0.3782, 0.8075], ["O", 0.4462, 0.6592, 0.8014], ["O", 0.1138, 0.697, 0.8993], ["O", 0.7735, 0.7456, 0.8077], ["Al", 0.1071, 0.1699, 0.9388], ["Al", 0.074, 0.1977, 0.7415], ["Ta", 0.5239, 0.2713, 0.6843], ["O", 0.1368, 0.3725, 0.7567], ["O", 0.984, 0.5212, 0.962], ["O", 0.8051, 0.8126, 0.7048], ["Al", 0.8406, 0.7595, 0.8452], ["O", 0.0253, 0.0216, 0.9632], ["Al", 0.2083, 0.6964, 0.677], ["O", 0.2837, 0.0535, 0.869], ["Al", 0.7686, 0.9874, 0.9351], ["O", 0.9531, 0.1121, 0.9161], ["O", 0.7289, 0.2176, 0.8067], ["Ta", 0.2511, 0.7274, 0.9308], ["Al", 0.9411, 0.5256, 0.88], ["O", 0.9328, 0.6513, 0.7637], ["O", 0.6846, 0.6305, 0.8657], ["O", 0.4014, 0.8196, 0.6975], ["Al", 0.6476, 0.4523, 0.8811], ["O", 0.1251, 0.1558, 0.7057], ["O", 0.0183, 0.9963, 0.6534], ["Al", 0.7639, 0.92, 0.7245], ["O", 0.3235, 0.8546, 0.8355], ["O", 0.4921, 0.5252, 0.9649], ["Al", 0.563, 0.6827, 0.883], ["O", 0.4941, 0.6379, 0.7086], ["Ta", 0.0076, 0.1159, 0.8376], ["Al", 0.3474, 0.4029, 0.8459], ["O", 0.2648, 0.2666, 0.9151], ["O", 0.5228, 0.2473, 0.9103], ["O", 0.7667, 0.3993, 0.8607], ["O", 0.1987, 0.9146, 0.7581], ["O", 0.3879, 0.1432, 0.8035], ["O", 0.3305, 0.1855, 0.6522], ["O", 0.3031, 0.6248, 0.7512], ["Al", 0.5594, 0.5441, 0.7303], ["O", 0.1115, 0.6444, 0.7148], ["O", 0.5112, 0.0363, 0.9632], ["O", 0.3341, 0.6699, 0.6499]]}, "structure_after_r2scan": {"lattice_angstrom": [[9.228, 5.328, 0.0], [-9.228, 5.328, 0.0], [0.0, 0.0, 44.58]], "sites_fractional": [["Si", 0.0052, 0.5026, 0.6153], ["Si", 0.1688, 0.829, 0.6167], ["Si", 0.9978, 0.9927, 0.6148], ["Si", 0.1635, 0.3282, 0.6126], ["Si", 0.3325, 0.6665, 0.6126], ["Si", 0.3345, 0.1683, 0.6141], ["Si", 0.4954, 0.4984, 0.6153], ["Si", 0.6594, 0.8317, 0.6164], ["Si", 0.5016, 0.0041, 0.6149], ["Si", 0.6633, 0.3342, 0.6136], ["Si", 0.8352, 0.6677, 0.6167], ["Si", 0.8369, 0.1732, 0.6166], ["C", 0.167, 0.6667, 0.5999], ["C", 0.3327, 0.0002, 0.6018], ["C", 0.1644, 0.162, 0.6005], ["C", 0.3302, 0.4977, 0.6001], ["C", 0.4981, 0.835, 0.6001], ["C", 0.497, 0.3343, 0.5997], ["C", 0.6657, 0.6664, 0.6025], ["C", 0.8322, 0.9998, 0.6031], ["C", 0.6689, 0.1686, 0.6009], ["C", 0.8354, 0.5009, 0.6022], ["C", 0.0021, 0.8312, 0.6012], ["C", 0.0011, 0.335, 0.6002], ["Si", 0.1664, 0.6667, 0.5581], ["Si", 0.3329, 0.9996, 0.5588], ["Si", 0.1661, 0.1653, 0.558], ["Si", 0.3326, 0.4995, 0.5579], ["Si", 0.4998, 0.8339, 0.5582], ["Si", 0.4991, 0.3336, 0.558], ["Si", 0.6665, 0.6666, 0.5593], ["Si", 0.8328, 0.9997, 0.5593], ["Si", 0.6674, 0.1668, 0.5586], ["Si", 0.8341, 0.5004, 0.559], ["Si", 0.0006, 0.8328, 0.5587], ["Si", 0.9999, 0.3339, 0.5581], ["C", 0.1667, 0.5, 0.5442], ["C", 0.3333, 0.8333, 0.5442], ["C", 0.1667, 1.0, 0.5442], ["C", 0.3333, 0.3333, 0.5442], ["C", 0.5, 0.6667, 0.5442], ["C", 0.5, 0.1667, 0.5442], ["C", 0.6667, 0.5, 0.5442], ["C", 0.8333, 0.8333, 0.5442], ["C", 0.6667, 1.0, 0.5442], ["C", 0.8333, 0.3333, 0.5442], ["C", 0.0, 0.6667, 0.5442], ["C", 0.0, 0.1667, 0.5442], ["Si", 0.1667, 0.5, 0.5018], ["Si", 0.3333, 0.8333, 0.5018], ["Si", 0.1667, 1.0, 0.5018], ["Si", 0.3333, 0.3333, 0.5018], ["Si", 0.5, 0.6667, 0.5018], ["Si", 0.5, 0.1667, 0.5018], ["Si", 0.6667, 0.5, 0.5018], ["Si", 0.8333, 0.8333, 0.5018], ["Si", 0.6667, 1.0, 0.5018], ["Si", 0.8333, 0.3333, 0.5018], ["Si", 0.0, 0.6667, 0.5018], ["Si", 0.0, 0.1667, 0.5018], ["C", 0.1667, 0.6667, 0.4876], ["C", 0.3333, 0.0, 0.4876], ["C", 0.1667, 0.1667, 0.4876], ["C", 0.3333, 0.5, 0.4876], ["C", 0.5, 0.8333, 0.4876], ["C", 0.5, 0.3333, 0.4876], ["C", 0.6667, 0.6667, 0.4876], ["C", 0.8333, 0.0, 0.4876], ["C", 0.6667, 0.1667, 0.4876], ["C", 0.8333, 0.5, 0.4876], ["C", 0.0, 0.8333, 0.4876], ["C", 0.0, 0.3333, 0.4876], ["Si", 0.1667, 0.6667, 0.4453], ["Si", 0.3333, 0.0, 0.4453], ["Si", 0.1667, 0.1667, 0.4453], ["Si", 0.3333, 0.5, 0.4453], ["Si", 0.5, 0.8333, 0.4453], ["Si", 0.5, 0.3333, 0.4453], ["Si", 0.6667, 0.6667, 0.4453], ["Si", 0.8333, 0.0, 0.4453], ["Si", 0.6667, 0.1667, 0.4453], ["Si", 0.8333, 0.5, 0.4453], ["Si", 0.0, 0.8333, 0.4453], ["Si", 0.0, 0.3333, 0.4453], ["C", 1.0, 0.5, 0.4313], ["C", 0.1667, 0.8333, 0.4313], ["C", 0.0, 0.0, 0.4313], ["C", 0.1667, 0.3333, 0.4313], ["C", 0.3333, 0.6667, 0.4313], ["C", 0.3333, 0.1667, 0.4313], ["C", 0.5, 0.5, 0.4313], ["C", 0.6667, 0.8333, 0.4313], ["C", 0.5, 1.0, 0.4313], ["C", 0.6667, 0.3333, 0.4313], ["C", 0.8333, 0.6667, 0.4313], ["C", 0.8333, 0.1667, 0.4313], ["Si", 1.0, 0.5, 0.3888], ["Si", 0.1667, 0.8333, 0.3888], ["Si", 0.0, 0.0, 0.3888], ["Si", 0.1667, 0.3333, 0.3888], ["Si", 0.3333, 0.6667, 0.3888], ["Si", 0.3333, 0.1667, 0.3888], ["Si", 0.5, 0.5, 0.3888], ["Si", 0.6667, 0.8333, 0.3888], ["Si", 0.5, 1.0, 0.3888], ["Si", 0.6667, 0.3333, 0.3888], ["Si", 0.8333, 0.6667, 0.3888], ["Si", 0.8333, 0.1667, 0.3888], ["C", 0.1667, 0.6667, 0.3747], ["C", 0.3333, 0.0, 0.3747], ["C", 0.1667, 0.1667, 0.3747], ["C", 0.3333, 0.5, 0.3747], ["C", 0.5, 0.8333, 0.3747], ["C", 0.5, 0.3333, 0.3747], ["C", 0.6667, 0.6667, 0.3747], ["C", 0.8333, 0.0, 0.3747], ["C", 0.6667, 0.1667, 0.3747], ["C", 0.8333, 0.5, 0.3747], ["C", 0.0, 0.8333, 0.3747], ["C", 0.0, 0.3333, 0.3747], ["H", 0.1667, 0.6667, 0.3507], ["H", 0.3333, 0.0, 0.3507], ["H", 0.1667, 0.1667, 0.3507], ["H", 0.3333, 0.5, 0.3507], ["H", 0.5, 0.8333, 0.3507], ["H", 0.5, 0.3333, 0.3507], ["H", 0.6667, 0.6667, 0.3507], ["H", 0.8333, 0.0, 0.3507], ["H", 0.6667, 0.1667, 0.3507], ["H", 0.8333, 0.5, 0.3507], ["H", 0.0, 0.8333, 0.3507], ["H", 0.0, 0.3333, 0.3507], ["Si", 0.9992, 0.502, 0.9985], ["Si", 0.1704, 0.83, 0.9976], ["Si", 0.0049, 0.0013, 0.9995], ["Si", 0.1681, 0.3325, 0.9995], ["Si", 0.3335, 0.6669, 0.0007], ["Si", 0.3362, 0.167, 0.9999], ["Si", 0.4959, 0.5008, 0.0019], ["Si", 0.67, 0.8355, 0.0018], ["Si", 0.5016, 0.0051, 0.9988], ["Si", 0.6686, 0.3337, 0.0018], ["Si", 0.826, 0.6647, 0.9996], ["Si", 0.8303, 0.158, 0.9982], ["C", 0.1659, 0.6649, 0.0138], ["C", 0.3319, 0.998, 0.0135], ["C", 0.1697, 0.1679, 0.0141], ["C", 0.3301, 0.499, 0.0148], ["C", 0.5015, 0.8364, 0.0132], ["C", 0.5016, 0.3352, 0.0143], ["C", 0.6645, 0.6662, 0.015], ["C", 0.8373, 0.9991, 0.0148], ["C", 0.6689, 0.1673, 0.0141], ["C", 0.8336, 0.502, 0.0138], ["C", 0.0, 0.8298, 0.0114], ["C", 0.9985, 0.3321, 0.0113], ["Si", 0.1662, 0.6663, 0.0562], ["Si", 0.3326, 0.999, 0.056], ["Si", 0.1672, 0.1669, 0.0563], ["Si", 0.332, 0.4994, 0.0568], ["Si", 0.5001, 0.8345, 0.0561], ["Si", 0.5, 0.3334, 0.0567], ["Si", 0.6666, 0.6665, 0.057], ["Si", 0.8343, 0.0002, 0.0566], ["Si", 0.6671, 0.1664, 0.0563], ["Si", 0.8336, 0.5005, 0.0565], ["Si", 0.0001, 0.8324, 0.0555], ["Si", 0.9995, 0.333, 0.0554], ["C", 0.1667, 0.5, 0.0705], ["C", 0.3333, 0.8333, 0.0705], ["C", 0.1667, 1.0, 0.0705], ["C", 0.3333, 0.3333, 0.0705], ["C", 0.5, 0.6667, 0.0705], ["C", 0.5, 0.1667, 0.0705], ["C", 0.6667, 0.5, 0.0705], ["C", 0.8333, 0.8333, 0.0705], ["C", 0.6667, 1.0, 0.0705], ["C", 0.8333, 0.3333, 0.0705], ["C", 0.0, 0.6667, 0.0705], ["C", 0.0, 0.1667, 0.0705], ["Si", 0.1667, 0.5, 0.113], ["Si", 0.3333, 0.8333, 0.113], ["Si", 0.1667, 1.0, 0.113], ["Si", 0.3333, 0.3333, 0.113], ["Si", 0.5, 0.6667, 0.113], ["Si", 0.5, 0.1667, 0.113], ["Si", 0.6667, 0.5, 0.113], ["Si", 0.8333, 0.8333, 0.113], ["Si", 0.6667, 1.0, 0.113], ["Si", 0.8333, 0.3333, 0.113], ["Si", 0.0, 0.6667, 0.113], ["Si", 0.0, 0.1667, 0.113], ["C", 0.1667, 0.6667, 0.1271], ["C", 0.3333, 0.0, 0.1271], ["C", 0.1667, 0.1667, 0.1271], ["C", 0.3333, 0.5, 0.1271], ["C", 0.5, 0.8333, 0.1271], ["C", 0.5, 0.3333, 0.1271], ["C", 0.6667, 0.6667, 0.1271], ["C", 0.8333, 0.0, 0.1271], ["C", 0.6667, 0.1667, 0.1271], ["C", 0.8333, 0.5, 0.1271], ["C", 0.0, 0.8333, 0.1271], ["C", 0.0, 0.3333, 0.1271], ["Si", 0.1667, 0.6667, 0.1694], ["Si", 0.3333, 0.0, 0.1694], ["Si", 0.1667, 0.1667, 0.1694], ["Si", 0.3333, 0.5, 0.1694], ["Si", 0.5, 0.8333, 0.1694], ["Si", 0.5, 0.3333, 0.1694], ["Si", 0.6667, 0.6667, 0.1694], ["Si", 0.8333, 0.0, 0.1694], ["Si", 0.6667, 0.1667, 0.1694], ["Si", 0.8333, 0.5, 0.1694], ["Si", 0.0, 0.8333, 0.1694], ["Si", 0.0, 0.3333, 0.1694], ["C", 1.0, 0.5, 0.1834], ["C", 0.1667, 0.8333, 0.1834], ["C", 0.0, 0.0, 0.1834], ["C", 0.1667, 0.3333, 0.1834], ["C", 0.3333, 0.6667, 0.1834], ["C", 0.3333, 0.1667, 0.1834], ["C", 0.5, 0.5, 0.1834], ["C", 0.6667, 0.8333, 0.1834], ["C", 0.5, 1.0, 0.1834], ["C", 0.6667, 0.3333, 0.1834], ["C", 0.8333, 0.6667, 0.1834], ["C", 0.8333, 0.1667, 0.1834], ["Si", 1.0, 0.5, 0.2259], ["Si", 0.1667, 0.8333, 0.2259], ["Si", 0.0, 0.0, 0.2259], ["Si", 0.1667, 0.3333, 0.2259], ["Si", 0.3333, 0.6667, 0.2259], ["Si", 0.3333, 0.1667, 0.2259], ["Si", 0.5, 0.5, 0.2259], ["Si", 0.6667, 0.8333, 0.2259], ["Si", 0.5, 1.0, 0.2259], ["Si", 0.6667, 0.3333, 0.2259], ["Si", 0.8333, 0.6667, 0.2259], ["Si", 0.8333, 0.1667, 0.2259], ["C", 0.1667, 0.6667, 0.2401], ["C", 0.3333, 0.0, 0.2401], ["C", 0.1667, 0.1667, 0.2401], ["C", 0.3333, 0.5, 0.2401], ["C", 0.5, 0.8333, 0.2401], ["C", 0.5, 0.3333, 0.2401], ["C", 0.6667, 0.6667, 0.2401], ["C", 0.8333, 0.0, 0.2401], ["C", 0.6667, 0.1667, 0.2401], ["C", 0.8333, 0.5, 0.2401], ["C", 0.0, 0.8333, 0.2401], ["C", 0.0, 0.3333, 0.2401], ["H", 0.1667, 0.6667, 0.2641], ["H", 0.3333, 0.0, 0.2641], ["H", 0.1667, 0.1667, 0.2641], ["H", 0.3333, 0.5, 0.2641], ["H", 0.5, 0.8333, 0.2641], ["H", 0.5, 0.3333, 0.2641], ["H", 0.6667, 0.6667, 0.2641], ["H", 0.8333, 0.0, 0.2641], ["H", 0.6667, 0.1667, 0.2641], ["H", 0.8333, 0.5, 0.2641], ["H", 0.0, 0.8333, 0.2641], ["H", 0.0, 0.3333, 0.2641], ["O", 0.1732, 0.8069, 0.653], ["Al", 0.0233, 0.3499, 0.6704], ["O", 0.5113, 0.5298, 0.9134], ["O", 0.9604, 0.6825, 0.8525], ["O", 0.2125, 0.4838, 0.6912], ["O", 0.7976, 0.5016, 0.9079], ["O", 0.977, 0.3722, 0.8965], ["O", 0.6353, 0.3334, 0.6488], ["O", 0.365, 0.1025, 0.7075], ["O", 0.6926, 0.0596, 0.9085], ["O", 0.7003, 0.0014, 0.7007], ["O", 0.393, 0.8537, 0.9101], ["O", 0.1803, 0.1154, 0.7583], ["Al", 0.3392, 0.4393, 0.9344], ["O", 0.5451, 0.069, 0.8568], ["Al", 0.1413, 0.723, 0.8573], ["O", 0.8781, 0.911, 0.856], ["O", 0.5078, 0.0153, 0.6516], ["Al", 0.9309, 0.8214, 0.6791], ["O", 0.1445, 0.2981, 0.6503], ["O", 0.1826, 0.3276, 0.9619], ["Al", 0.8231, 0.4994, 0.946], ["O", 0.3594, 0.5346, 0.8638], ["O", 0.5596, 0.4104, 0.7047], ["Al", 0.618, 0.7348, 0.786], ["Al", 0.4503, 0.7727, 0.8277], ["Al", 0.3903, 0.5647, 0.6743], ["Ta", 0.745, 0.068, 0.7821], ["O", 0.8542, 0.6845, 0.6526], ["O", 0.5355, 0.8039, 0.8636], ["O", 0.6596, 0.6395, 0.7574], ["Al", 0.1658, 0.4543, 0.8785], ["Al", 0.1975, 0.0111, 0.7862], ["O", 0.6769, 0.7955, 0.9128], ["Al", 0.7218, 0.209, 0.8446], ["O", 0.6151, 0.8934, 0.806], ["O", 0.9648, 0.3106, 0.7092], ["Al", 0.054, 0.7315, 0.7375], ["O", 0.6055, 0.8425, 0.7513], ["Al", 0.162, 0.1548, 0.6676], ["O", 0.3596, 0.1792, 0.9637], ["Al", 0.637, 0.6637, 0.9422], ["O", 0.8169, 0.1237, 0.9628], ["Al", 0.5443, 0.9477, 0.8857], ["O", 0.7881, 0.6373, 0.9616], ["O", 0.6292, 0.4131, 0.7935], ["Al", 0.3061, 0.4687, 0.7758], ["Al", 0.1332, 0.4785, 0.7272], ["O", 0.4119, 0.4028, 0.7565], ["Al", 0.7785, 0.1819, 0.7141], ["O", 0.0966, 0.011, 0.8174], ["Al", 0.3762, 0.0315, 0.84], ["O", 0.3292, 0.6635, 0.9641], ["O", 0.0651, 0.8542, 0.7077], ["Al", 0.3514, 0.1927, 0.8913], ["O", 0.1866, 0.8143, 0.9607], ["O", 0.1436, 0.2729, 0.8584], ["O", 0.8844, 0.048, 0.7473], ["O", 0.7145, 0.1589, 0.7507], ["Al", 0.5128, 0.185, 0.9467], ["O", 0.8632, 0.2058, 0.6525], ["O", 0.0983, 0.5406, 0.8541], ["O", 0.8475, 0.1544, 0.8567], ["Al", 0.7601, 0.5828, 0.7808], ["Al", 0.1991, 0.0204, 0.725], ["O", 0.9266, 0.121, 0.8022], ["Al", 0.4383, 0.7368, 0.7296], ["O", 0.4664, 0.4907, 0.6513], ["O", 0.6822, 0.8284, 0.965], ["O", 0.63, 0.8297, 0.6522], ["O", 0.2483, 0.5309, 0.9157], ["O", 0.6654, 0.2302, 0.6983], ["Al", 0.8724, 0.1848, 0.8955], ["O", 0.4489, 0.3275, 0.8633], ["O", 0.0376, 0.5082, 0.6525], ["Al", 0.5575, 0.9154, 0.6745], ["O", 0.6738, 0.3387, 0.9635], ["Al", 0.4467, 0.3132, 0.7887], ["O", 0.3183, 0.3527, 0.8073], ["O", 0.4327, 0.6344, 0.8013], ["O", 0.1042, 0.6788, 0.899], ["O", 0.7587, 0.7163, 0.8078], ["Al", 0.0983, 0.16, 0.9389], ["Al", 0.0711, 0.178, 0.7415], ["Ta", 0.5182, 0.2463, 0.6839], ["O", 0.1286, 0.352, 0.7564], ["O", 0.9844, 0.5183, 0.9616], ["O", 0.8012, 0.8019, 0.7039], ["Al", 0.8253, 0.7297, 0.8454], ["O", 0.023, 0.0135, 0.9634], ["Al", 0.1986, 0.6826, 0.676], ["O", 0.2738, 0.0338, 0.8704], ["Al", 0.7617, 0.9743, 0.9353], ["O", 0.9444, 0.0943, 0.9158], ["O", 0.7152, 0.1878, 0.8067], ["Ta", 0.2391, 0.7121, 0.9311], ["Al", 0.9277, 0.5018, 0.8793], ["O", 0.918, 0.6276, 0.7623], ["O", 0.6705, 0.6025, 0.866], ["O", 0.3967, 0.8061, 0.6977], ["Al", 0.6332, 0.4221, 0.8822], ["O", 0.1283, 0.1427, 0.7058], ["O", 0.0157, 0.9889, 0.6531], ["Al", 0.7565, 0.9049, 0.724], ["O", 0.3095, 0.831, 0.8358], ["O", 0.4874, 0.5181, 0.9651], ["Al", 0.5524, 0.6602, 0.883], ["O", 0.4882, 0.6241, 0.7087], ["Ta", 0.9946, 0.0872, 0.8379], ["Al", 0.3326, 0.3785, 0.8457], ["O", 0.2552, 0.2536, 0.9151], ["O", 0.5194, 0.2446, 0.9097], ["O", 0.753, 0.372, 0.8608], ["O", 0.1886, 0.889, 0.758], ["O", 0.3744, 0.1171, 0.8042], ["O", 0.3264, 0.1769, 0.652], ["O", 0.2961, 0.6049, 0.7508], ["Al", 0.5431, 0.5204, 0.73], ["O", 0.1045, 0.6266, 0.7141], ["O", 0.5088, 0.0325, 0.9627], ["O", 0.3302, 0.6618, 0.65]]}, "definitions": "The barrier for holes is the channel's valence edge less the insulator's, and that for electrons is the insulator's conduction edge less the channel's. By our own rule, the glass's valence edge passes over one filled level for every 20 anions, which in oxides usually puts it 0.2 to 0.7 eV under the highest, and with nitrogen can put it further. Its conduction edge passes over up to as many empty levels that are spread over fewer than ten atoms.", "run_times": ["r²SCAN and HSE06 on the channel's crystal (8 atoms): 8 s on 16 vCPUs (Intel Xeon).", "melt, quench and vibrations of the glass with PET-MAD, 6 runs (120 atoms): 1,662 to 2,682 s each on 4 vCPUs (AMD EPYC).", "r²SCAN relaxation of the glass in the DFT code, 6 runs (120 atoms): 97 to 299 s each on 16 vCPUs (AMD EPYC, Intel Xeon).", "levels of the glass in the DFT code, once with HSE06 and twice with dielectric-dependent PBE0, 6 runs (120 atoms): 149 to 371 s each on 16 vCPUs (AMD EPYC, Intel Xeon).", "melt and quench of the insulator on the channel with PET-MAD, 10 runs (289 atoms): 625 to 1,471 s each on 16 vCPUs (AMD EPYC, Intel Xeon).", "r²SCAN relaxation of the stack in the DFT code, 10 runs (385 atoms): 147 to 243 s each on 16 vCPUs (AMD EPYC)."]}